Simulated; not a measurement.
{"formula": "C3H14F2N2O13S2U2", "space_group": "P2_1", "property": "effective masses", "method": {"name": "r²SCAN+rVV10 without spin–orbit coupling or phonons, as the bare bands' conductivity masses, averaged over each edge's carriers at 300 K", "program": "The DFT code and BoltzTraP2 26.3.1"}, "notes": ["The layers lie in the ab plane.", "A carrier's mass is the harmonic mean over directions.", "The distance to the next band is the least at one k-point, among the states within 0.1 eV of the edge.", "A density-of-states mass gives the effective density of states at 300 K, and can lie under the conductivity mass where a band isn't parabolic.", "Values are capped at 50 mₑ. A heavier mass is only rough, and the interpolation's noise can make it far too light.", "In reality an actinide's 5f bands are much changed by spin–orbit coupling and by correlation, which are left out, so the figures for any edge that is made of them are only a rough guide.", "Coordinates of k are in the reciprocal axes of the conventional cell.", "The remaining notes are on the crystal's structure and ground state.", "Where empty 5f levels set the gap, that in r²SCAN+rVV10 can be far narrower than a hybrid functional's, and we haven't tested it against measurement.", "With spin–orbit coupling a gap in r²SCAN+rVV10 is usually too narrow, so it needn't be nearer the real one than the gap without."], "caution": "Some of these results are doubtful; see the notes after them.", "values": {"electron_mass_mₑ": "over 50", "electron_masses_by_direction_mₑ": {"along b": "over 50", "along a": "over 50", "normal to the ab plane": "over 50"}, "electron_mass_within_layers_mₑ": "over 50", "electron_density_of_states_mass_mₑ": 27, "effective_density_of_conduction_states_at_300_K_per_cm3": 3.5e+21, "conduction_bottom_at": "zone-boundary point k = (0, 0, 0.5)", "distance_to_the_next_conduction_band_eV": 0.0, "hole_mass_mₑ": 24, "hole_masses_by_direction_mₑ": {"along b": 16, "along a": 17, "normal to the ab plane": "over 50"}, "hole_mass_within_layers_mₑ": 16, "hole_density_of_states_mass_mₑ": 9.6, "effective_density_of_valence_states_at_300_K_per_cm3": 7.4e+20, "valence_top_at": "zone-boundary point k = (0.5, 0, 0)", "distance_to_the_next_valence_band_eV": 0.0}, "structure": {"cell": {"a": 6.757, "b": 8.027, "c": 14.348, "beta": 96.06}, "sites": [["N", "2a", 0.1223, -0.0025, 0.2348], ["N", "2a", 0.2493, 0.9655, 0.7551], ["H", "2a", 0.0488, 0.4243, 0.6598], ["H", "2a", 0.0833, 0.2198, 0.8412], ["H", "2a", 0.0818, 0.6706, 0.2588], ["H", "2a", 0.1452, 0.8876, 0.7202], ["H", "2a", 0.1303, 0.115, 0.2635], ["H", "2a", 0.1163, 1.0058, 0.1632], ["H", "2a", 0.1875, 0.4784, 0.767], ["H", "2a", 0.2024, 0.1386, 0.6459], ["H", "2a", 0.2349, 0.9576, 0.825], ["H", "2a", 0.2493, 0.9345, 0.2592], ["H", "2a", 0.2601, 0.3737, 0.2112], ["H", "2a", 0.3701, 0.2025, 0.7421], ["H", "2a", 0.3926, 0.9222, 0.7466], ["H", "2a", 0.311, 0.4429, 0.312], ["U", "2a", 0.3855, 0.7104, 0.4883], ["U", "2a", 0.4025, 0.7758, 0.0195], ["C", "2a", 0.061, 0.2294, 0.7648], ["C", "2a", 0.0568, 0.411, 0.7356], ["C", "2a", 0.2282, 0.1412, 0.7221], ["O", "2a", 0.0211, 0.2528, 0.3537], ["O", "2a", 0.0715, 0.8395, 0.4949], ["O", "2a", 0.0886, 0.9208, 0.0265], ["O", "2a", 0.0662, 0.3201, 0.1229], ["O", "2a", 0.1466, 0.5093, 0.4224], ["O", "2a", 0.1668, 0.5823, 0.0618], ["O", "2a", 0.2516, 0.3273, 0.9863], ["O", "2a", 0.2614, 0.2465, 0.4919], ["O", "2a", 0.363, 0.7016, 0.9027], ["O", "2a", 0.3782, 0.7918, 0.3722], ["O", "2a", 0.3679, 0.3876, 0.2614], ["O", "2a", 0.3813, 0.6253, 0.6015], ["O", "2a", 0.4407, 0.8473, 0.1373], ["S", "2a", 0.0894, 0.334, 0.4423], ["S", "2a", 0.0997, 0.4099, 0.0376], ["F", "2a", 0.4273, 0.0308, 0.9443], ["F", "2a", 0.4548, 0.9685, 0.5541]], "relaxed_in": "r²SCAN+rVV10", "starting_structure": "a measured one from the Crystallography Open Database"}, "ground_state": {"method": "r²SCAN+rVV10", "program": "dft", "energy_above_hull_meV_per_atom": 74, "magnetic_order": "none"}, "notes_on_the_results": {"notes": ["The conduction band comes within 0.02 eV of its bottom at the zone-boundary point k = (0.5, 0, 0) too.", "Electrons, whose edge lies at the zone-boundary point k = (0, 0, 0.5): 62 mₑ along b, 320 along a and over 11000 normal to the ab plane, with a harmonic mean of 150. Within the layers the mass runs from 62 mₑ along b to 320 along a, with a harmonic mean of 100. Their band comes within 0.02 eV of that edge at the zone-boundary point k = (0.5, 0, 0), where the gap counts as direct. Their density-of-states mass, with all bands and valleys, is 26.9 mₑ. At the edge's own wavevector, the next band lies 0.04 eV higher. Among the states within 0.1 eV of the edge, that vertical distance falls to zero.", "Holes, whose edge lies at the zone-boundary point k = (0.5, 0, 0): 15.8 mₑ along b, 16.9 along a and 380 normal to the ab plane, with a harmonic mean of 24.0. Within the layers the mass runs from 15.8 mₑ along b to 16.9 along a, with a harmonic mean of 16.3. Their density-of-states mass, with all bands and valleys, is 9.55 mₑ. At the edge's own wavevector, the next band lies 0.05 eV lower. Among the states within 0.1 eV of the edge, that vertical distance falls to zero.", "A check of the slopes at some points suggests that the interpolation makes the electrons about 7% too light.", "The remaining notes are on the crystal's structure and ground state.", "The ground state's band edges weren't searched for again with spin–orbit coupling, so its gap with that may be too wide."], "on_the_method": {"known_error": "We have no test on bands as narrow as its electrons' and holes', whose masses depend strongly on the functional, and whose real carriers often hop as small polarons."}}, "run_times": {"this_property": ["r²SCAN+rVV10 single point with band energies, 5 runs (76 atoms, 18 k-points): from 20 s (bands at 1 k-point) to 4.8 min (bands at 320 k-points) on 16 vCPUs (AMD EPYC), summing to 9.8 min.", "BoltzTraP2, band interpolation and Boltzmann transport (76 atoms, 28 bands, 79 irreducible k-points): 6 s on 4 vCPUs (AMD EPYC).", "Together these used 2.6 vCPU-hours."]}}